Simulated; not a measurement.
{"formula": "C16H17NO5S", "space_group": "P-1", "property": "orbital make-up of the electronic states", "method": {"name": "r²SCAN+rVV10, with Löwdin's projections of the states", "program": "our DFT code", "known_error": "In our tests on 61 crystals, our DFT code and VASP agreed within 0.05 eV on a centre and 1 point on a share nine times in ten, but another choice of orbitals often changes a share by 10 to 60% of itself, and typically moves a centre by 0.1 eV, or by 0.3 for an early metal's d and 0.7 for a metal's p."}, "notes": ["Our DFT code projects the states on free atoms' orbitals, made orthogonal by Löwdin's method, and our own script averages over energy, so counts and shares are approximate.", "A shell's centre is the mean energy of the middle 80% of its filled states, over all its element's atoms, and its marks are the means around their 10% and 90% points. Its count includes its share of the bonds, so a formally empty shell has one too.", "What a shell has below the lowest energy that is counted, as in the 2s bands of N, O and F, is left out, so its count can be short.", "Energies are from the valence-band top, and states are counted down to −12 eV. A shell may have gaps between its marks, so its centre is a mean and needn't be a level. Weight in a distant band can pull a mark far out, and the centre too.", "The shares of the highest filled and the lowest empty state are means over any states that are degenerate with them. Those within 0.3 eV can differ, since a flatter band nearby can outweigh that state.", "The rest of the states lies in shells that aren't named, such as most elements' outer s, or in no orbital, as between the atoms.", "The remaining notes are on the crystal's structure and ground state.", "In a crystal of molecules, the gap in r²SCAN+rVV10 was typically 35 to 45% narrower than by G₀W₀ in our tests."], "caution": "The crystal's structure or ground state is in some doubt; see the notes after the results.", "values": {"filled_shells": {"C 2p": {"electrons_per_atom": 2.7, "centre_eV": -4.64, "lower_mark_eV": -9.0, "upper_mark_eV": -1.4}, "H 1s": {"electrons_per_atom": 0.7, "centre_eV": -4.86, "lower_mark_eV": -9.8, "upper_mark_eV": -2.3}, "O 2p": {"electrons_per_atom": 4.5, "centre_eV": -3.78, "lower_mark_eV": -7.8, "upper_mark_eV": -1.1}, "N 2p": {"electrons_per_atom": 3.4, "centre_eV": -3.25, "lower_mark_eV": -4.3, "upper_mark_eV": -1.8}, "S 3p": {"electrons_per_atom": 2.7, "centre_eV": -4.99, "lower_mark_eV": -8.0, "upper_mark_eV": -1.0}}, "shares_within_0.3_eV_of_the_valence_band_top_percent": {"C 2p": 49, "O 2p": 26, "S 3p": 12, "H 1s": 3, "N 2p": 1, "the rest": 9}, "shares_within_0.3_eV_of_the_conduction_band_bottom_percent": {"C 2p": 65, "O 2p": 16, "N 2p": 13, "S 3p": 1, "H 1s": 1, "the rest": 4}, "shares_of_the_highest_filled_state_percent": {"C 2p": 59, "O 2p": 18, "S 3p": 11, "H 1s": 3, "N 2p": 1, "the rest": 7}, "shares_of_the_lowest_empty_state_percent": {"C 2p": 65, "O 2p": 17, "N 2p": 13, "S 3p": 1, "H 1s": 1, "the rest": 4}}, "structure": {"cell": {"a": 8.055, "b": 8.479, "c": 12.553, "alpha": 101.74, "beta": 105.89, "gamma": 101.29}, "sites": [["C", "2i", 0.0185, 0.1817, 0.1133], ["C", "2i", 0.018, 0.2561, 0.0243], ["C", "2i", 0.1414, 0.7181, 0.0373], ["C", "2i", 0.1363, 0.8706, 0.8602], ["C", "2i", 0.1197, 0.381, 0.7706], ["C", "2i", 0.2071, 0.4744, 0.7018], ["C", "2i", 0.1801, 0.1017, 0.4248], ["C", "2i", 0.2349, 0.279, 0.4196], ["C", "2i", 0.2599, 0.4143, 0.524], ["C", "2i", 0.2936, 0.8418, 0.9216], ["C", "2i", 0.2978, 0.7633, 0.0097], ["C", "2i", 0.2544, 0.316, 0.324], ["C", "2i", 0.2869, 0.907, 0.5218], ["C", "2i", 0.3058, 0.4784, 0.3116], ["C", "2i", 0.3783, 0.946, 0.6494], ["C", "2i", 0.4649, 0.7231, 0.0712], ["H", "2i", -0.0202, 0.3166, 0.722], ["H", "2i", 0.1451, 0.6597, 0.1069], ["H", "2i", 0.1391, 0.5665, 0.675], ["H", "2i", 0.1321, 0.9296, 0.7908], ["H", "2i", 0.1257, 0.4704, 0.8486], ["H", "2i", 0.1432, 0.8518, 0.4961], ["H", "2i", 0.1407, 0.293, 0.005], ["H", "2i", 0.1885, 0.2885, 0.7948], ["H", "2i", 0.3484, 0.5386, 0.7477], ["H", "2i", 0.3135, 0.0243, 0.6952], ["H", "2i", 0.3698, 0.8304, 0.6753], ["H", "2i", 0.346, 0.8286, 0.4716], ["H", "2i", 0.4144, 0.8774, 0.9], ["H", "2i", 0.4437, 0.5874, 0.0536], ["H", "2i", 0.4998, 0.7699, 0.1642], ["H", "2i", 0.5192, 1.0128, 0.673], ["H", "2i", 0.4238, 0.2262, 0.9564], ["O", "2i", 0.0308, 0.0107, 0.3742], ["O", "2i", 0.1958, 0.3522, 0.5979], ["O", "2i", 0.3159, 0.0671, 0.4931], ["O", "2i", 0.3257, 0.5608, 0.5366], ["O", "2i", 0.3625, 0.2127, 0.1458], ["N", "2i", 0.3477, 0.6025, 0.2885], ["S", "2i", 0.2233, 0.1496, 0.1948]], "relaxed_in": "r²SCAN+rVV10", "starting_structure": "a measured one from the Crystallography Open Database"}, "ground_state": {"method": "r²SCAN+rVV10", "program": "our DFT code", "energy_above_hull_meV_per_atom": 260, "magnetic_order": "none"}, "notes_on_the_results": {"notes": ["The remaining notes are on the crystal's structure and ground state.", "The crystal's relaxation moved far from the starting structure.", "Its volume ends 8% smaller than in the measured structure from which it began. The calculation leaves out thermal and zero-point expansion."]}, "run_times": {"this_property": ["Our DFT code, r²SCAN+rVV10 single point with density of states (80 atoms, 36 k-points, 280-point k-mesh for the density of states): 3.4 min on 16 vCPUs (AMD EPYC)."]}}